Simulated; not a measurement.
{"property": "core-level binding energies and their shifts (XPS)", "surface": "bare NiSi(010), in the setting Pnma, whose b is the shortest axis", "species": "RuO4 (ruthenium tetroxide), after a reaction on the surface. It is split into O3Ru (bonded to the surface's Ni and Si) and O (bonded to the surface's Si). Within the adsorbate 1 Ru–O bond opened. Within the slab 3 Ni–Si bonds opened and 1 Ni–Si bond formed.", "structure_from": "r²SCAN+rVV10 in our DFT code relaxed it, after a search with a learned potential. That search was for the whole adsorbate and met this product on the way, so other products may lie lower, and the barrier to it wasn't calculated. In that functional it lies at -8.22 eV from the clean slab and the free adsorbate.", "series": ["Core levels of the products of the adsorption of compounds of Ru on bare NiSi(010), in the setting Pnma, whose b is the shortest axis, changing the ligands", "Core levels of the products of the adsorption of RuO4 on bare silicides and aluminides, changing the compound"], "slab": "The slab was cut from the bulk crystal, with 5 atomic layers. The lowest 2 are held at the bulk's places. Here its cell has 40 Ni, 40 Si, Ru and 4 O in all, on 1.13 nm², which makes 0.89 of the added species per nm². This five-layer slab takes a (1×2) distortion of up to 0.5 Å, which is calculated and not a measured one, and an adsorbate can change it. The clean face is metastable, as a rearranged form of a slab of 80 atoms lies about 0.1 eV lower in r²SCAN+rVV10.", "definition": "A binding energy is the energy that takes one electron out of that atom's core shell, with the other electrons relaxed and the nuclei held, as in the main line of an X-ray photoelectron spectrum (XPS). It counts from the Fermi level. For a shift from a gas, the clean face's work function is added. A shift is this line less the other, so that a positive one is a higher binding energy. Its initial-state part is the change in the depth of the shell's Kohn–Sham level without a hole, and its final-state part is the rest, which is negative where the hole is better screened. Satellites, multiplets and vibrations are left out.", "method": "Plane-wave PAW DFT in VASP 6.6.1, in r²SCAN, RPBE and PBEsol, all on that one structure, with a cutoff of 450 eV, real-space projectors, Gaussian smearing of 0.15 eV, a shifted 3×3 mesh, and the Coulomb kernel cut off across the vacuum. The PAW files are Ni, Si_GW, Ru and O. Each energy is the difference of two self-consistent total energies, with and without the hole (ΔSCF). The hole is spherical and has no spin, and the rest of the core is frozen. The runs have no spin. The electron goes to the Fermi level. Our own classical correction, for a charge and its mirror image with the calculated dipole, takes out the repulsion of the hole's periodic images. Charges are Bader's, from critic2, and count the hole's own. They're only a rough guide to a shift, since a hole makes its atom's basin swell, and the border between two atoms of one element moves easily. So a species' gain of Bader electrons overstates what the hole draws from the slab, most of all where its atom is bonded to the surface. A bond here is a distance within about 0.4 Å of the sum of two covalent radii.", "scale": "The calculation gives only differences, so each functional is made to match one measured line of each element, which no shift depends on: Ru 3d5/2 at 280 eV from the Fermi level in ruthenium (as given by the X-Ray Data Booklet); O 1s at 539.9 eV in H2O gas (as given by Ozaki et al., 2016); Si 2p3/2 at 107.1 eV in SiH4 gas (our estimate from the 107.3 eV that Ozaki et al., 2016 give for Si 2p, which we take for the doublet's centre); Ni 2p3/2 at 852.8 eV from the Fermi level in NiAl (as given by Hsu et al., 1988).", "known_errors": "Our lab check was on faces of metals, clean and with atoms or small molecules. r²SCAN missed 19 measured shifts of the substrate's own top atoms by 0.07 eV on average, or 20% of their mean size (RPBE by 0.06 eV and PBEsol by 0.06 eV), and by 0.1 at most, and had the right sign in 15 of the 15 of 0.2 eV or more. It missed 34 binding energies by 0.20 eV on average, or 0.05% (RPBE by 0.26 eV and PBEsol by 0.27 eV), and by 0.7 at most. In a change of those from one species or surface to another it missed by 0.29 eV, or 23% of the changes' mean size. That met our own marks. It had no case like this one, with such a species on this sort of substrate, so these values' errors may be larger. A transition metal's own line in a compound is less sure: r²SCAN missed 6 measured shifts of Ti, Cr, Fe and Co between gases by 0.45 eV on average, or 18% (HSE06 by 0.30 eV). The scale of Ru and Ni is set in a metallic crystal, and carries over to other materials less well. On such scales r²SCAN's binding energies of gases were off from measurements by -0.1 to +0.1 eV for Sn, -1.2 to -0.3 eV for Ti, -1.1 to -0.3 eV for Cr, +0.3 to +0.4 eV for Fe and +0.2 to +0.9 eV for Co (at most 0.3%), and no other element was tested. A distance between such a line and another element's has that error too, and shifts between like compounds should be surer. On the molecules by which we chose the PAW files, r²SCAN's shifts differed on average from those of all-electron PySCF, whose whole core relaxes, by 0.34 eV for Ru (5%; 3 molecules; 0.07 eV in the final-state part alone), 0.03 eV for O (2%; 8 molecules; 0.05 eV in the final-state part alone), 0.18 eV for Si (7%; 6 molecules; 0.11 eV in the final-state part alone) and 0.08 eV for Ni (8%; 3 molecules; 0.23 eV in the final-state part alone). In tests on Al, Cu or Ru, a line moved by 0.02 eV on average and 0.07 at most with the holes twice as far apart, at the same coverage (6 holes, in PBEsol); by 0.01 eV on average and 0.02 at most with a finer k-mesh (6 holes, in PBEsol); by 0.04 eV on average and 0.14 at most with a cutoff of 600 eV and exact projectors (6 holes, in r²SCAN). At the top of a tall species the holes' distance moved one by 0.11 eV. No thicker slab of a metal was tested. No shift of a surface species from a free molecule was checked against measurements, and such a one also has the error of the face's vacuum level. The lines are for this coverage, and include the field of the species in the other cells. In three PBEsol tests outside metals, a quarter of the coverage moved a line by 0.14 to 0.37 eV, or 14 to 27% of the species' change to the vacuum level. A line also depends on its structure: bonds 0.02 Å shorter moved one molecule's Hf 4f by 0.22 eV.", "not_calculated": "The lines of 4 further sorts of atom in or beside the species.", "substrate": {"about": "Its own lines are of a hole in a supercell of 96 atoms of the bulk crystal, at the slab's calculated lattice. The scales' crystals have lattices of their own, so even a pure metal's line can differ a little from the one that sets its scale.", "binding_energy_eV": {"Ni 2p3/2": {"r²SCAN": 853.74, "RPBE": 853.68, "PBEsol": 853.66}, "Si 2p3/2": {"r²SCAN": 99.57, "RPBE": 99.68, "PBEsol": 99.77}}, "clean_face's_work_function_eV": {"r²SCAN": 4.72, "RPBE": 4.54, "PBEsol": 4.73}, "work_function_with_the_species_in_r²SCAN_eV": 5.41}, "lines": [{"line": "Ru 3d5/2", "atom": "Ru1", "which_is": "Ru in O3Ru, bonded to 3 O, and to 3 Si and 2 Ni of the surface", "atoms_like_it_with_itself": 1, "bond_lengths_ang": {"O": [1.94, 2.08, 2.09], "surface Si": [2.37, 2.41, 2.73], "surface Ni": [2.71, 2.79]}, "height_over_the_clean_face's_outermost_heavy_atom_ang": 0.6, "binding_energy_eV": {"r²SCAN": 280.18, "RPBE": 280.12, "PBEsol": 280.1}, "shifts": [{"from": "free RuO4's Ru bonded to 4 O", "eV": {"r²SCAN": -10.76, "RPBE": -10.22, "PBEsol": -10.01}, "initial-state_part_in_r²SCAN_eV": -6.38, "final-state_part_in_r²SCAN_eV": -4.38}], "in_r²SCAN": {"bader_charge_without_and_with_the_hole_e": [0.39, 0.15], "species'_gain_of_bader_electrons_with_the_hole": 1.1, "correction_for_the_hole's_images_already_included_eV": 0.0}}, {"line": "O 1s", "atom": "O2", "which_is": "O in O3Ru, bonded to Ru, and to Si and Ni of the surface", "atoms_like_it_with_itself": 1, "bond_lengths_ang": {"Ru": [2.08], "surface Si": [1.65], "surface Ni": [1.98]}, "height_over_the_clean_face's_outermost_heavy_atom_ang": 1.0, "binding_energy_eV": {"r²SCAN": 530.3, "RPBE": 530.33, "PBEsol": 530.55}, "shifts": [{"from": "free RuO4's O bonded to Ru", "eV": {"r²SCAN": -4.3, "RPBE": -4.28, "PBEsol": -4.14}, "initial-state_part_in_r²SCAN_eV": -1.82, "final-state_part_in_r²SCAN_eV": -2.48}], "in_r²SCAN": {"bader_charge_without_and_with_the_hole_e": [-1.32, -0.86], "species'_gain_of_bader_electrons_with_the_hole": 0.66, "correction_for_the_hole's_images_already_included_eV": 0.0}}, {"line": "O 1s", "atom": "O3", "which_is": "O, bonded to 2 Si of the surface", "atoms_like_it_with_itself": 1, "bond_lengths_ang": {"surface Si": [1.69, 1.69]}, "height_over_the_clean_face's_outermost_heavy_atom_ang": 1.4, "binding_energy_eV": {"r²SCAN": 530.56, "RPBE": 530.54, "PBEsol": 530.7}, "shifts": [{"from": "free RuO4's O bonded to Ru", "eV": {"r²SCAN": -4.03, "RPBE": -4.07, "PBEsol": -3.99}, "initial-state_part_in_r²SCAN_eV": -2.09, "final-state_part_in_r²SCAN_eV": -1.94}], "in_r²SCAN": {"bader_charge_without_and_with_the_hole_e": [-1.62, -0.99], "species'_gain_of_bader_electrons_with_the_hole": 0.44, "correction_for_the_hole's_images_already_included_eV": 0.0}}, {"line": "O 1s", "atom": "O4", "which_is": "O in O3Ru, bonded to Ru, and to 2 Ni of the surface", "atoms_like_it_with_itself": 1, "bond_lengths_ang": {"Ru": [1.94], "surface Ni": [1.82, 1.9]}, "height_over_the_clean_face's_outermost_heavy_atom_ang": 1.4, "binding_energy_eV": {"r²SCAN": 529.65, "RPBE": 529.79, "PBEsol": 530.01}, "shifts": [{"from": "free RuO4's O bonded to Ru", "eV": {"r²SCAN": -4.95, "RPBE": -4.83, "PBEsol": -4.67}, "initial-state_part_in_r²SCAN_eV": -1.48, "final-state_part_in_r²SCAN_eV": -3.47}], "in_r²SCAN": {"bader_charge_without_and_with_the_hole_e": [-0.82, -0.65], "species'_gain_of_bader_electrons_with_the_hole": 0.89, "correction_for_the_hole's_images_already_included_eV": 0.0}}, {"line": "O 1s", "atom": "O5", "which_is": "O in O3Ru, bonded to Ru, and to Si of the surface", "atoms_like_it_with_itself": 1, "bond_lengths_ang": {"Ru": [2.09], "surface Si": [1.6]}, "height_over_the_clean_face's_outermost_heavy_atom_ang": 1.5, "binding_energy_eV": {"r²SCAN": 529.1, "RPBE": 529.18, "PBEsol": 529.36}, "shifts": [{"from": "free RuO4's O bonded to Ru", "eV": {"r²SCAN": -5.5, "RPBE": -5.44, "PBEsol": -5.33}, "initial-state_part_in_r²SCAN_eV": -2.95, "final-state_part_in_r²SCAN_eV": -2.55}], "in_r²SCAN": {"bader_charge_without_and_with_the_hole_e": [-1.28, -0.84], "species'_gain_of_bader_electrons_with_the_hole": 0.7, "correction_for_the_hole's_images_already_included_eV": -0.01}}, {"line": "Si 2p3/2", "atom": "Si6", "which_is": "surface Si bonded to 3 Ni, and to O and Ru of the species", "atoms_like_it_with_itself": 1, "bond_lengths_ang": {"Ni": [2.3, 2.34, 2.34], "species O": [1.69], "species Ru": [2.73]}, "height_over_the_clean_face's_outermost_heavy_atom_ang": 0.2, "binding_energy_eV": {"r²SCAN": 100.08, "RPBE": 100.14, "PBEsol": 100.24}, "shifts": [{"from": "the substrate's own line", "eV": {"r²SCAN": 0.52, "RPBE": 0.46, "PBEsol": 0.47}, "initial-state_part_in_r²SCAN_eV": 0.37, "final-state_part_in_r²SCAN_eV": 0.15}], "in_r²SCAN": {"bader_charge_without_and_with_the_hole_e": [1.11, 0.46], "correction_for_the_hole's_images_already_included_eV": 0.0}}, {"line": "Ni 2p3/2", "atom": "Ni7", "which_is": "surface Ni bonded to 6 Si, and to Ru of the species", "atoms_like_it_with_itself": 1, "bond_lengths_ang": {"Si": [2.28, 2.31, 2.31, 2.34, 2.39, 2.55], "species Ru": [2.71]}, "height_over_the_clean_face's_outermost_heavy_atom_ang": -1.5, "binding_energy_eV": {"r²SCAN": 853.48, "RPBE": 853.43, "PBEsol": 853.42}, "shifts": [{"from": "the substrate's own line", "eV": {"r²SCAN": -0.26, "RPBE": -0.25, "PBEsol": -0.25}, "initial-state_part_in_r²SCAN_eV": -0.23, "final-state_part_in_r²SCAN_eV": -0.03}], "in_r²SCAN": {"bader_charge_without_and_with_the_hole_e": [-0.61, -0.18], "correction_for_the_hole's_images_already_included_eV": 0.0}}, {"line": "Si 2p3/2", "atom": "Si8", "which_is": "surface Si bonded to 4 Ni, and to O and Ru of the species", "atoms_like_it_with_itself": 1, "bond_lengths_ang": {"Ni": [2.23, 2.23, 2.5, 2.63], "species O": [1.6], "species Ru": [2.41]}, "height_over_the_clean_face's_outermost_heavy_atom_ang": 0.2, "binding_energy_eV": {"r²SCAN": 99.64, "RPBE": 99.71, "PBEsol": 99.79}, "shifts": [{"from": "the substrate's own line", "eV": {"r²SCAN": 0.08, "RPBE": 0.03, "PBEsol": 0.03}, "initial-state_part_in_r²SCAN_eV": -0.33, "final-state_part_in_r²SCAN_eV": 0.41}], "in_r²SCAN": {"bader_charge_without_and_with_the_hole_e": [1.43, 0.8], "correction_for_the_hole's_images_already_included_eV": 0.0}}, {"line": "Si 2p3/2", "atom": "Si9", "which_is": "surface Si bonded to Si and 3 Ni, and to 2 O of the species", "atoms_like_it_with_itself": 1, "bond_lengths_ang": {"Si": [2.41], "Ni": [2.42, 2.46, 2.55], "species O": [1.65, 1.69]}, "height_over_the_clean_face's_outermost_heavy_atom_ang": 0.6, "binding_energy_eV": {"r²SCAN": 100.8, "RPBE": 100.78, "PBEsol": 100.83}, "shifts": [{"from": "the substrate's own line", "eV": {"r²SCAN": 1.23, "RPBE": 1.1, "PBEsol": 1.07}, "initial-state_part_in_r²SCAN_eV": 0.77, "final-state_part_in_r²SCAN_eV": 0.46}], "in_r²SCAN": {"bader_charge_without_and_with_the_hole_e": [1.82, 1.29], "correction_for_the_hole's_images_already_included_eV": 0.0}}], "agreement_of_the_functionals": {"shifts_whose_sign_they_agree_on": 8, "shifts_whose_sign_they_disagree_on": 0, "other_shifts_within_0.1_eV_of_zero_in_one_or_more": 1, "their_mean_span": "0.19 eV, or 5% of the shifts' mean size"}, "clean_face's_top_atoms'_binding_energies_in_r²SCAN_eV": ["Si bonded to 4 Ni and Si, 0.0 Å deep: 98.99", "Ni bonded to 4 Si, 0.0 Å deep: 852.90", "Si bonded to 5 Ni, 0.0 Å deep: 99.49", "Ni bonded to 5 Si, 0.1 Å deep: 852.82", "Ni bonded to 6 Si, 1.4 Å deep: 853.49", "Si bonded to 6 Ni and Si, 1.7 Å deep: 99.35", "Ni bonded to 6 Si, 2.0 Å deep: 853.55"], "structure": {"about": "In Å, with z along the outward normal. The atoms with lines are numbered, and the rest of the species and the slab's nearest atoms follow.", "cell_ang": [[10.179, 0.0, 0.0], [0.0, 11.095, 0.0], [0.0, 0.0, 19.0]], "atoms": ["Ru1 0.00 0.00 0.00", "O2 0.31 -2.00 0.45", "O3 2.76 -0.92 0.77", "O4 -0.15 1.75 0.82", "O5 -1.81 -0.46 0.92", "Si6 2.68 0.34 -0.37", "Ni7 1.54 -0.73 -2.11", "Si8 -2.37 0.16 -0.44", "Si9 1.89 -2.13 0.00", "Ni 1.29 2.21 -0.20", "Ni -1.09 2.28 -0.75", "Ni -0.76 -3.32 -0.57", "Ni -3.70 -0.63 -2.05", "Ni -3.93 1.73 -0.69", "Si -0.12 0.83 -2.21", "Ni 3.76 2.34 -0.69", "Si 0.52 -1.85 -3.85", "Si 2.32 -2.89 -2.25", "Si 3.04 -0.07 -3.85", "Ni 1.54 -4.46 -0.61", "Ni 3.82 -3.51 -0.65", "Ni 4.01 -1.31 -2.18", "Ni -1.09 -1.27 -2.24", "Si -5.44 0.87 -2.10", "Ni 1.37 1.45 -3.85", "Si 0.56 4.40 -0.49", "Si 2.20 2.83 -2.21", "Si -2.76 2.82 -2.19", "Si 5.60 -2.21 -0.70", "Si -2.06 -0.05 -3.83", "Ni 1.48 -0.61 -5.54", "Si -2.58 -2.91 -2.01"]}, "run_times": ["the ground state of a slab in VASP, in PBEsol and then RPBE and then r²SCAN (85 atoms): 920 s on 16 vCPUs (AMD EPYC).", "a core hole of a slab in VASP, in PBEsol and then RPBE and then r²SCAN, 9 runs (85 atoms): 981 to 1,973 s each on 16 vCPUs (AMD EPYC, Intel Xeon)."]}